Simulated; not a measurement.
{"formula": "K4NiP2S8", "space_group": "P-1", "property": "band gap", "method": {"name": "HSE06, without phonons or spin–orbit coupling, but for the values that name the coupling", "program": "dft", "known_error": "In our tests on eight compounds of Cr, Fe, Co or Ni without moments, HSE06's gap was always wider than the measured one, by 0.5 to 2.3 eV, about as much as it lay above plain r²SCAN's."}, "notes": ["Coordinates of k are in the reciprocal axes of the conventional cell."], "structure": {"cell": {"a": 6.357, "b": 6.815, "c": 8.865, "alpha": 87.06, "beta": 79.28, "gamma": 83.51}, "sites": [["K", "2i", 0.2697, 0.7691, 0.5037], ["K", "2i", 0.2878, 0.3242, 0.1343], ["Ni", "1a", 0, 0, 0], ["P", "2i", 0.1666, 0.2613, 0.7355], ["S", "2i", 0.1434, 0.8078, 0.1704], ["S", "2i", 0.2287, 0.5203, 0.8071], ["S", "2i", 0.2298, 0.2471, 0.5042], ["S", "2i", 0.3135, 0.024, 0.8482]], "relaxed_in": "r²SCAN+rVV10", "starting_structure": "a calculated one from the Open Quantum Materials Database"}, "values": {"band_gap_eV": 3.02, "gap_type": "indirect", "valence_top_at": "Γ", "conduction_bottom_at": "zone-boundary point k = (0.5, 0, 0)", "least_direct_gap_eV": 3.06, "least_direct_gap_at": "zone-boundary point k = (0.5, 0, 0)", "band_gap_with_spin_orbit_eV": 3.01}, "ground_state": {"method": "r²SCAN+rVV10", "program": "dft", "energy_above_hull_meV_per_atom": 5, "band_gap_eV": 1.51, "magnetic_order": "none"}, "notes_on_the_results": {"notes": ["The gap with spin–orbit coupling is HSE06's, less the 0.01 eV that the coupling takes from the gap in r²SCAN on this structure."]}, "run_times": {"this_property": ["HSE06 single point with band energies (15 atoms, 30 k-points, bands at 8 k-points): 19 s on 16 vCPUs (AMD EPYC).", "r²SCAN single point (15 atoms, 24 k-points): 12 s on 4 vCPUs (AMD EPYC).", "r²SCAN single point (15 atoms, 120 k-points): 11 s on 16 vCPUs (AMD EPYC).", "r²SCAN single point with band energies, 2 runs (15 atoms, 24 k-points): 7 s (bands at 67 k-points) and 9 s (bands at 106 k-points) on 16 vCPUs (AMD EPYC).", "r²SCAN+SOC single point with band energies (15 atoms, 24 k-points, with a search for the band edges over many further k-points): 31 s on 16 vCPUs (Intel Xeon).", "Together these used 21 vCPU-minutes.", "Of these, the runs added for a study of the band edges with spin–orbit coupling (methods run: r²SCAN, r²SCAN+SOC) used 16 vCPU-minutes.", "A calculation may also rest on runs that weren't added for it."]}}